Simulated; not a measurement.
{"formula": "ZrTi5", "space_group": "P-62m", "property": "plasma frequency and Fermi velocity", "method": {"name": "r²SCAN", "program": "The DFT code and BoltzTraP2 26.3.1", "known_error": "In our tests on 28 metals, its plasma frequencies missed the measured ones by 13% in the median and were mostly too high, most of all in the magnets Fe and FeSn, at 1.7 and 2.6 times the measured."}, "notes": ["BoltzTraP2 interpolated the bands from 975 irreducible k-points. The sums over the Fermi surface are at 300 K, without spin–orbit coupling. The plasma frequency is Drude's, unscreened. All electrons are taken to have one mean free path λ, which isn't calculated. Correlations that make electrons heavier are left out."], "caution": "The crystal's structure or ground state is in some doubt; see the notes after the results.", "values": {"plasma_frequency_eV": 3.2, "rms_fermi_velocity_1e5_m_per_s": 2.81, "resistivity_times_mean_free_path_1e-16_ohm_m2": 14.5, "lowest_plasma_frequency_eV": 3.1, "highest_plasma_frequency_eV": 3.24, "resistivity_times_mean_free_path_along_best_axis_1e-16_ohm_m2": 14.1, "resistivity_times_mean_free_path_along_worst_axis_1e-16_ohm_m2": 14.7}, "structure": {"cell": {"a": 5.195, "c": 4.709}, "sites": [["Zr", "1a", 0, 0, 0], ["Ti", "2c", "1/3", "2/3", 0], ["Ti", "3g", 0.3534, 0, 0.5]], "relaxed_in": "r²SCAN", "starting_structure": "a calculated one from the Open Quantum Materials Database"}, "ground_state": {"method": "r²SCAN", "program": "dft", "energy_above_hull_meV_per_atom": 43, "magnetic_order": "none"}, "notes_on_the_results": {"notes": ["The plasma frequency is 3.24 eV in the ab plane and 3.10 along c, with a root mean square of 3.20. On their own k-mesh, these sums have 0.91 states per eV and atom at the Fermi level.", "The resistivity times λ is 14.7 × 10⁻¹⁶ Ω m² in the ab plane and 14.1 along c, with a harmonic mean of 14.5.", "The remaining notes are on the crystal's structure and ground state.", "Another structure of this formula, one from OQMD in space group C2/c, lies 16 meV per atom below the crystal."]}, "run_times": {"this_property": ["r²SCAN single point with band energies, 2 runs (6 atoms, 576 k-points): 17 s (bands at 72 k-points) and 17 s (bands at 168 k-points) on 4 vCPUs (AMD EPYC).", "r²SCAN single point with band energies, 5 runs (6 atoms, 576 k-points): from 11 s (bands at 320 k-points) to 16 s (bands at 975 k-points) on 16 vCPUs (AMD EPYC), summing to 63 s.", "BoltzTraP2, band interpolation and Boltzmann transport, 4 runs (6 atoms): from 4 s (7 bands, 72 irreducible k-points) to 12 s (8 bands, 975 irreducible k-points) on 4 vCPUs (AMD EPYC), summing to 25 s.", "Together these used 21 vCPU-minutes."]}}